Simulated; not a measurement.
{"series": "Wet etching of Ga(OH)₂(H₂O)–OSn(OH)₃, with 3 further water molecules", "what_changes": "the etchant", "about": "These values are gathered from the members' own records, and the series may have further members that aren't given here. A pair of members is compared in the methods that have both. The methods disagree on it if two put it in opposite orders, each by more than any stated margin, and it's otherwise too close to tell if one is within that margin. Signs are counted likewise. A percentage is null where the mean size is within the margin. Agreement between methods doesn't show that they're right.", "quantities": [{"quantity": "the free-energy barrier at 25 °C, in kJ/mol, as the largest rise from the separate reactants, their complex or an intermediate", "methods_and_checks": ["Each cluster is a free molecule, whose name gives the bond that breaks after a dash, or as atoms 1 and 2 of its SMILES, and one step's rate isn't a film's etch rate. The functionals' values are def2-TZVPD single points by PySCF 2.15.1, in SMD water unless another continuum is named, on B3LYP-D4's structures, which a learned potential proposed, and with B3LYP-D4's vibrations. Any CCSD(T) is Psi4 1.11's DLPNO, with MP2's correction to the basis limit and ωB97M-V's solvation. The separate reactants are the cluster alone, and the etchant with its waters, each at 1 mol/L but for water, which is pure. Every method's barrier is along the path whose top is the lowest found by ωB97M-V, though it may start from a minimum beside that path, and every method's highest free energy is on that same path, which needn't be the lowest by the other methods. These calculations missed their check against measurements. ωB97M-V's barriers are 13 kJ/mol (17%) off on average for molecules in water, and order 49 of 53 clearly different pairs rightly, but its differences are about as far off as the measured ones are large. Against films' etch rates it's 27 kJ/mol (30%) off for Si, Ge and their compounds, and 44 (54%) too low for metals' oxides. It orders only 24 of 35 clear pairs of films rightly, and wrongly makes nitride faster than silica in dilute HF, and Ge slower than Si in H₂O₂.", "A metal starts with at most four neighbours here, fewer than it has in many solids, and so may react far more easily than its film. Its levels include its uptake of water, which is taken to be fast, so they aren't like for like with a nonmetal's. It can take up only the case's own few waters, which it shares with any second metal, so it may still have too few.", {"for": ["OH⁻", "H₃O⁺ (hydrolysis)"], "about": "Water's own path also runs in such a bath, so a barrier above water's doesn't mean that this etchant slows the step."}, {"for": ["HF with H₃O⁺", "HCl"], "about": "The etchant's parts start together, and the cost of bringing them together from a dilute bath is left out."}], "members": [{"member": "water", "note": "Hydrolysis.", "ωB97M-V": 33.4, "PBE0-D3(BJ)": 29.9, "r²SCAN-D4": 32.6, "LC-ωPBE-D3(BJ)": 30.1, "ωB97M-V in C-PCM": 33.0}, {"member": "OH⁻", "note": "Hydrolysis.", "ωB97M-V": 22.2, "LC-ωPBE-D3(BJ)": 23.8, "ωB97M-V in C-PCM": 27.6}, {"member": "H₃O⁺ (hydrolysis)", "note": "Hydrolysis. Its record lists a doubt.", "ωB97M-V": 44.4, "PBE0-D3(BJ)": 49.6, "r²SCAN-D4": 45.0, "LC-ωPBE-D3(BJ)": 47.3, "ωB97M-V in C-PCM": 47.2}, {"member": "HF", "note": "Binding first.", "ωB97M-V": 34.3, "PBE0-D3(BJ)": 29.6, "r²SCAN-D4": 32.9, "LC-ωPBE-D3(BJ)": 30.6, "ωB97M-V in C-PCM": 34.7}, {"member": "F⁻", "note": "Binding first.", "ωB97M-V": 22.6, "PBE0-D3(BJ)": 21.1, "r²SCAN-D4": 23.8, "LC-ωPBE-D3(BJ)": 19.8, "ωB97M-V in C-PCM": 24.4}, {"member": "HF₂⁻", "note": "Binding first.", "ωB97M-V": 36.4, "PBE0-D3(BJ)": 27.4, "r²SCAN-D4": 38.7, "LC-ωPBE-D3(BJ)": 34.5, "ωB97M-V in C-PCM": 39.1}, {"member": "HF with H₃O⁺", "note": "Binding first. Its zero leaves out the coming together of HF and H₃O⁺ from a dilute bath, whose free energy is +21 kJ/mol by ωB97M-V at 1 mol/L, from three waters round each.", "ωB97M-V": 54.2, "PBE0-D3(BJ)": 45.7, "r²SCAN-D4": 48.4, "LC-ωPBE-D3(BJ)": 49.9, "ωB97M-V in C-PCM": 57.7}, {"member": "H₃PO₄", "note": "Binding first. Its record lists a doubt.", "ωB97M-V": 42.5, "PBE0-D3(BJ)": 28.7, "r²SCAN-D4": 40.7, "LC-ωPBE-D3(BJ)": 35.5, "ωB97M-V in C-PCM": 35.0}, {"member": "HCl", "note": "Binding first. Its zero leaves out the coming together of Cl⁻ and H₃O⁺ from a dilute bath, whose free energy is +22 kJ/mol by ωB97M-V at 1 mol/L, from three waters round each. Its record lists a doubt.", "ωB97M-V": 22.5, "PBE0-D3(BJ)": 23.0, "LC-ωPBE-D3(BJ)": 20.1, "ωB97M-V in C-PCM": 20.0}, {"member": "H₂O₂, keeping its O–O bond", "note": "Binding first.", "ωB97M-V": 44.7, "PBE0-D3(BJ)": 43.9, "r²SCAN-D4": 41.5, "LC-ωPBE-D3(BJ)": 45.1, "ωB97M-V in C-PCM": 54.0}, {"member": "oxalic acid", "note": "Binding first.", "ωB97M-V": 48.6, "PBE0-D3(BJ)": 46.8, "r²SCAN-D4": 49.5, "LC-ωPBE-D3(BJ)": 50.4, "ωB97M-V in C-PCM": 52.0}]}, {"quantity": "the path's highest free energy above the separate reactants at 25 °C, in kJ/mol", "methods_and_checks": ["Each cluster is a free molecule, whose name gives the bond that breaks after a dash, or as atoms 1 and 2 of its SMILES, and one step's rate isn't a film's etch rate. The functionals' values are def2-TZVPD single points by PySCF 2.15.1, in SMD water unless another continuum is named, on B3LYP-D4's structures, which a learned potential proposed, and with B3LYP-D4's vibrations. Any CCSD(T) is Psi4 1.11's DLPNO, with MP2's correction to the basis limit and ωB97M-V's solvation. The separate reactants are the cluster alone, and the etchant with its waters, each at 1 mol/L but for water, which is pure. Every method's barrier is along the path whose top is the lowest found by ωB97M-V, though it may start from a minimum beside that path, and every method's highest free energy is on that same path, which needn't be the lowest by the other methods. These calculations missed their check against measurements. ωB97M-V's barriers are 13 kJ/mol (17%) off on average for molecules in water, and order 49 of 53 clearly different pairs rightly, but its differences are about as far off as the measured ones are large. Against films' etch rates it's 27 kJ/mol (30%) off for Si, Ge and their compounds, and 44 (54%) too low for metals' oxides. It orders only 24 of 35 clear pairs of films rightly, and wrongly makes nitride faster than silica in dilute HF, and Ge slower than Si in H₂O₂.", "A metal starts with at most four neighbours here, fewer than it has in many solids, and so may react far more easily than its film. Its levels include its uptake of water, which is taken to be fast, so they aren't like for like with a nonmetal's. It can take up only the case's own few waters, which it shares with any second metal, so it may still have too few.", {"for": ["OH⁻", "H₃O⁺ (hydrolysis)"], "about": "Water's own path also runs in such a bath, so a barrier above water's doesn't mean that this etchant slows the step."}, {"for": ["HF with H₃O⁺", "HCl"], "about": "The etchant's parts start together, and the cost of bringing them together from a dilute bath is left out."}], "members": [{"member": "water", "ωB97M-V": -39.0, "PBE0-D3(BJ)": -29.1, "r²SCAN-D4": -51.8, "LC-ωPBE-D3(BJ)": -35.8, "ωB97M-V in C-PCM": -48.5}, {"member": "OH⁻", "ωB97M-V": -94.6, "PBE0-D3(BJ)": -75.3, "r²SCAN-D4": -100.6, "LC-ωPBE-D3(BJ)": -83.0, "ωB97M-V in C-PCM": -112.2}, {"member": "H₃O⁺ (hydrolysis)", "ωB97M-V": -32.9, "PBE0-D3(BJ)": -12.8, "r²SCAN-D4": -39.5, "LC-ωPBE-D3(BJ)": -21.2, "ωB97M-V in C-PCM": -39.9}, {"member": "HF", "ωB97M-V": -55.4, "PBE0-D3(BJ)": -46.0, "r²SCAN-D4": -69.6, "LC-ωPBE-D3(BJ)": -52.5, "ωB97M-V in C-PCM": -62.6}, {"member": "F⁻", "ωB97M-V": -48.7, "PBE0-D3(BJ)": -35.9, "r²SCAN-D4": -64.1, "LC-ωPBE-D3(BJ)": -38.2, "ωB97M-V in C-PCM": -70.3}, {"member": "HF₂⁻", "ωB97M-V": -47.7, "PBE0-D3(BJ)": -37.7, "r²SCAN-D4": -68.1, "LC-ωPBE-D3(BJ)": -39.9, "ωB97M-V in C-PCM": -64.0}, {"member": "HF with H₃O⁺", "ωB97M-V": -83.2, "PBE0-D3(BJ)": -59.7, "r²SCAN-D4": -86.9, "LC-ωPBE-D3(BJ)": -70.9, "ωB97M-V in C-PCM": -96.0}, {"member": "H₃PO₄", "ωB97M-V": -50.0, "PBE0-D3(BJ)": -52.6, "r²SCAN-D4": -64.2, "LC-ωPBE-D3(BJ)": -52.1, "ωB97M-V in C-PCM": -56.7}, {"member": "HCl", "ωB97M-V": -81.1, "PBE0-D3(BJ)": -69.8, "r²SCAN-D4": -86.7, "LC-ωPBE-D3(BJ)": -76.7, "ωB97M-V in C-PCM": -92.8}, {"member": "H₂O₂, keeping its O–O bond", "ωB97M-V": -21.8, "PBE0-D3(BJ)": -9.6, "r²SCAN-D4": -38.9, "LC-ωPBE-D3(BJ)": -13.6, "ωB97M-V in C-PCM": -23.9}, {"member": "oxalic acid", "ωB97M-V": -70.3, "PBE0-D3(BJ)": -55.7, "r²SCAN-D4": -77.5, "LC-ωPBE-D3(BJ)": -64.1, "ωB97M-V in C-PCM": -65.3}], "agreement": {"margin": 4.0, "all methods": {"on_each_member's_sign": {"agree": 11, "disagree": 0}, "on_each_pair's_order": {"agree": 41, "disagree": 5, "too_close_to_tell": 9}}, "PBE0-D3(BJ) against ωB97M-V": {"on_each_member's_sign": {"agree": 11, "disagree": 0}, "on_each_pair's_order": {"agree": 47, "disagree": 1, "too_close_to_tell": 7}, "mean_difference": 12.8, "mean_absolute_difference_as_percent_of_the_mean_size": 23.3, "mean_absolute_difference_in_changes_between_members_as_percent_of_their_mean_size": 28.5}, "r²SCAN-D4 against ωB97M-V": {"on_each_member's_sign": {"agree": 11, "disagree": 0}, "on_each_pair's_order": {"agree": 49, "disagree": 0, "too_close_to_tell": 6}, "mean_difference": -11.2, "mean_absolute_difference_as_percent_of_the_mean_size": 19.7, "mean_absolute_difference_in_changes_between_members_as_percent_of_their_mean_size": 24.2}, "LC-ωPBE-D3(BJ) against ωB97M-V": {"on_each_member's_sign": {"agree": 11, "disagree": 0}, "on_each_pair's_order": {"agree": 49, "disagree": 0, "too_close_to_tell": 6}, "mean_difference": 6.97, "mean_absolute_difference_as_percent_of_the_mean_size": 13.0, "mean_absolute_difference_in_changes_between_members_as_percent_of_their_mean_size": 19.7}, "ωB97M-V in C-PCM against ωB97M-V": {"on_each_member's_sign": {"agree": 11, "disagree": 0}, "on_each_pair's_order": {"agree": 46, "disagree": 2, "too_close_to_tell": 7}, "mean_difference": -9.77, "mean_absolute_difference_as_percent_of_the_mean_size": 18.8, "mean_absolute_difference_in_changes_between_members_as_percent_of_their_mean_size": 32.3}}}, {"quantity": "the free energy of the whole reaction with the neutral reagent, between separate molecules with no explicit water at 25 °C, in kJ/mol", "methods_and_checks": ["Each cluster is a free molecule, whose name gives the bond that breaks after a dash, or as atoms 1 and 2 of its SMILES, and one step's rate isn't a film's etch rate. The functionals' values are def2-TZVPD single points by PySCF 2.15.1, in SMD water unless another continuum is named, on B3LYP-D4's structures, which a learned potential proposed, and with B3LYP-D4's vibrations. Any CCSD(T) is Psi4 1.11's DLPNO, with MP2's correction to the basis limit and ωB97M-V's solvation. The separate reactants are the cluster alone, and the etchant with its waters, each at 1 mol/L but for water, which is pure.", "Against eight measured equilibria, ωB97M-V's net reactions are 28 kJ/mol (109%) too favourable for the four in which HF replaces a borate's OH, and 6 (47%) off on average for the rest.", {"for": ["HF"], "about": "Against the NBS tables (Wagman et al., J. Phys. Chem. Ref. Data 11, Suppl. 2, 1982), ωB97M-V in SMD hydrates a lone HF 14 kJ/mol (43%) too weakly, and a water 4 kJ/mol (16%) too strongly, which by itself makes the side with HF too high."}], "members": [{"member": "water", "ωB97M-V": -2.6, "PBE0-D3(BJ)": 0.6, "r²SCAN-D4": 1.3, "LC-ωPBE-D3(BJ)": -0.8, "CCSD(T)": -0.9, "ωB97M-V in C-PCM": 2.8}, {"member": "HF", "ωB97M-V": -43.5, "PBE0-D3(BJ)": -39.5, "r²SCAN-D4": -41.3, "LC-ωPBE-D3(BJ)": -42.7, "CCSD(T)": -38.8, "ωB97M-V in C-PCM": -36.1}, {"member": "H₃PO₄", "ωB97M-V": -38.0, "PBE0-D3(BJ)": -38.3, "r²SCAN-D4": -36.0, "LC-ωPBE-D3(BJ)": -39.0, "CCSD(T)": -35.4, "ωB97M-V in C-PCM": -37.5}, {"member": "HCl", "ωB97M-V": -66.6, "PBE0-D3(BJ)": -67.7, "r²SCAN-D4": -63.1, "LC-ωPBE-D3(BJ)": -64.0, "CCSD(T)": -63.8, "ωB97M-V in C-PCM": -58.8}, {"member": "H₂O₂, keeping its O–O bond", "ωB97M-V": 8.4, "PBE0-D3(BJ)": 12.7, "r²SCAN-D4": 10.0, "LC-ωPBE-D3(BJ)": 11.8, "CCSD(T)": 8.8, "ωB97M-V in C-PCM": 14.3}, {"member": "oxalic acid", "ωB97M-V": -25.9, "PBE0-D3(BJ)": -26.4, "r²SCAN-D4": -25.1, "LC-ωPBE-D3(BJ)": -25.0, "CCSD(T)": -21.9, "ωB97M-V in C-PCM": -22.7}], "agreement": {"margin": 4.0, "all methods": {"on_each_member's_sign": {"agree": 5, "disagree": 0, "too_close_to_tell": 1}, "on_each_pair's_order": {"agree": 14, "disagree": 0, "too_close_to_tell": 1}}, "PBE0-D3(BJ) against ωB97M-V": {"on_each_member's_sign": {"agree": 5, "disagree": 0, "too_close_to_tell": 1}, "on_each_pair's_order": {"agree": 14, "disagree": 0, "too_close_to_tell": 1}, "mean_difference": 1.6, "mean_absolute_difference_as_percent_of_the_mean_size": 7.2, "mean_absolute_difference_in_changes_between_members_as_percent_of_their_mean_size": 8.6}, "r²SCAN-D4 against ωB97M-V": {"on_each_member's_sign": {"agree": 5, "disagree": 0, "too_close_to_tell": 1}, "on_each_pair's_order": {"agree": 15, "disagree": 0}, "mean_difference": 2.33, "mean_absolute_difference_as_percent_of_the_mean_size": 7.6, "mean_absolute_difference_in_changes_between_members_as_percent_of_their_mean_size": 4.2}, "LC-ωPBE-D3(BJ) against ωB97M-V": {"on_each_member's_sign": {"agree": 5, "disagree": 0, "too_close_to_tell": 1}, "on_each_pair's_order": {"agree": 14, "disagree": 0, "too_close_to_tell": 1}, "mean_difference": 1.42, "mean_absolute_difference_as_percent_of_the_mean_size": 5.7, "mean_absolute_difference_in_changes_between_members_as_percent_of_their_mean_size": 5.6}, "CCSD(T) against ωB97M-V": {"on_each_member's_sign": {"agree": 5, "disagree": 0, "too_close_to_tell": 1}, "on_each_pair's_order": {"agree": 14, "disagree": 0, "too_close_to_tell": 1}, "mean_difference": 2.7, "mean_absolute_difference_as_percent_of_the_mean_size": 8.8, "mean_absolute_difference_in_changes_between_members_as_percent_of_their_mean_size": 5.6}, "ωB97M-V in C-PCM against ωB97M-V": {"on_each_member's_sign": {"agree": 5, "disagree": 0, "too_close_to_tell": 1}, "on_each_pair's_order": {"agree": 14, "disagree": 0, "too_close_to_tell": 1}, "mean_difference": 5.03, "mean_absolute_difference_as_percent_of_the_mean_size": 16.3, "mean_absolute_difference_in_changes_between_members_as_percent_of_their_mean_size": 9.7}}}]}